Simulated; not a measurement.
{"property": "binding of a point defect to a dislocation", "host": "GaP", "host_structure": "zinc-blende", "dislocation": "perfect 60° dislocation", "burgers_vector": "1/2⟨110⟩, 3.86 Å long", "line": "⟨110⟩", "glide_plane": "{111}", "core": "Ga core", "form": "glide set, with a 5/7 ring and a single period (rings as seen along the line)", "defect": "P vacancy", "series": ["Substitutes for P, and its vacancy, at the perfect 60° dislocation (Ga core) in GaP, by defect", "P vacancy at the dislocations of GaP, by dislocation"], "definition": "The defect's energy in the perfect crystal less that at its best place found at the core, each over the same cell without it, so that a positive value means attraction. The defect is defined by the atoms added and removed, and may take any shape. The main value has the Fermi level at the middle of each method's own gap, and on each side the charge that HSE06 makes stable there, among those found. The cores' own bands keep their filling.", "cell": "A periodic cell of 576 atoms, 15.4 Å long along the line, has two straight dislocations of opposite sign. Each lies 19 Å from the nearest other, and the cell was strained to cancel its mean stress, except along the line. They were begun undissociated, and the cell is too small for widely split partials. The two cores are chemically unlike, and can carry opposite charges, which shifts each one's electrostatic potential. One dislocation takes the defect.", "method": "Plane-wave PAW DFT in our DFT code, at 0 K, with no vibrations or spin–orbit coupling. Every run has a cutoff of 330 eV (the middle of its fade, and below the program's default for many elements) and Gaussian smearing of 0.01 eV. r²SCAN relaxed the structures, at its own lattice. The values in HSE06 and a dielectric-dependent r²SCAN hybrid (10.7% exact exchange, which is 1/ε∞ in r²SCAN) are single points on those. Each supercell's energy follows our DFT code's search for lower electronic states, magnetic ones included. The reference is a perfect supercell of 576 atoms with the same length along the line. Forces are under 0.02 eV/Å, at the k-point (¼, ¼, ¼). Charged cells have Kumagai and Oba's correction, with r²SCAN's static permittivity (a mean of 11.4), and the two cells are aligned by the potential at the atoms farthest from the cores. A charge counts only where our own test finds its carriers bound to the defect, and not spread through the cell or along a core. A carrier that only a hybrid's own relaxation would trap is missed.", "search": "At the core the learned potential PET-MAD made 57 relaxations, from unlike sites and from random leaps. At each charge of the main search another learned potential relaxed 37 starts. In 128 more in all, a neighbour had filled the vacancy. DFT relaxed 36 structures: the lowest of those and some sites picked for their strain or bonding, and at other charges its own lowest and some with a bond opened. The perfect crystal was searched likewise, with 26 in DFT.", "known_errors": "This kind of calculation missed its small check against measurements. In Si, r²SCAN binds neutral O 44% and neutral B 90% more strongly than measured, and neutral Au 53% more weakly, though measurements average over sites. A weaker check of sites, mostly against images of nitride alloys, passed with 9 of 10: in eight cases in GaN, AlN and diamond (four from one experiment) r²SCAN puts the solute on the observed side of the core, as its size alone would, and in GaN it picks the dislocation that gathers more Al, but not the one that gathers more Mg. Binding energies in other hosts, and the charge levels, are unchecked. In 15 repeats, a cell with 1.8 times the atoms changed r²SCAN's binding by 0.025 eV (3%) on average, and by up to 0.08 eV (20%) for a charged dopant in GaAs. In 5, a longer line changed it by 0.016 eV (1%) on average. In 29 random cases, two searches from different seeds, one twice as wide and neither with exchanges of atoms, gave main values within 0.05 eV in 25. For a vacancy and an interstitial in SiC they differed by 0.6 and 0.7 eV (19 and 66%). In 6 cases the energy at some charge differed by over 0.1 eV, so the other charges and the levels are less sure. On 67 bindings in 14 semiconductors, r²SCAN in VASP differed by 0.024 eV (2%) on average, and at most by 0.18 eV (43%), for Cu in InP. That leaves out five in which VASP ended in another spin state, and those in which it gave no value. In 58 tests of r²SCAN, PBEsol and RPBE on small cells, these settings gave forces within 0.5% of those at 600 eV with the default cores.", "doubts": ["A charged defect's binding here includes the electrostatic potential of a charged line, which depends on the distance to the other core, and in a real crystal on its screening."], "charge": {"at_the_core": -1, "in_the_perfect_crystal": 1}, "binding_energy_eV": {"r²SCAN": 2.44, "HSE06": 2.3, "dielectric-dependent r²SCAN hybrid": 2.39}, "agreement": "All find attraction. They span 0.14 eV, or 6% of their mean size.", "by_charge": {"+3": {"r²SCAN at the core": "leaves holes in a band", "r²SCAN in the perfect crystal": "4 Ga at 2.87–2.88 Å from the defect's middle, 0.0 μB, and metastable, as freeing carriers to a band gains 0.21 eV"}, "+2": {"r²SCAN at the core": "not calculated", "r²SCAN in the perfect crystal": "4 Ga at 2.62–2.65 Å from the defect's middle, 1.0 μB, and metastable, as freeing carriers to a band gains 0.16 eV"}, "+1": {"r²SCAN at the core": "1 Ga + 1 P at 1.65–1.81 Å from the defect's middle, 0.0 μB", "r²SCAN in the perfect crystal": "4 Ga at 2.08–2.62 Å from the defect's middle, 0.0 μB", "binding_eV": {"r²SCAN": 1.19, "HSE06": 1.17}}, "0": {"r²SCAN at the core": "4 Ga at 1.81–2.34 Å from the defect's middle, 1.0 μB", "r²SCAN in the perfect crystal": "4 Ga at 2.04–2.27 Å from the defect's middle, 1.0 μB", "binding_eV": {"r²SCAN": 1.85}}, "−1": {"r²SCAN at the core": "4 Ga at 1.74–2.30 Å from the defect's middle, 0.0 μB", "r²SCAN in the perfect crystal": "4 Ga at 2.02 Å from the defect's middle, 0.0 μB", "binding_eV": {"r²SCAN": 2.3, "HSE06": 2.34}}, "−2": {"r²SCAN at the core": "4 Ga at 1.75–2.34 Å from the defect's middle, 1.0 μB, but not stable while the clean core is neutral, so the core itself may hold these carriers", "r²SCAN in the perfect crystal": "4 Ga at 1.92–1.93 Å from the defect's middle, 1.0 μB"}, "−3": {"r²SCAN at the core": "2 Ga + 1 P at 1.72–2.17 Å from the defect's middle, 0.0 μB, but not stable while the clean core is neutral, so the core itself may hold these carriers", "r²SCAN in the perfect crystal": "3 P + 1 Ga at 2.14–2.21 Å from the defect's middle, 0.0 μB"}}, "charge_levels": {"about": "Transitions between the charges that count, in eV above the perfect crystal's valence edge, so with no shallow, hydrogen-like ones. HSE06 has only the charges that r²SCAN makes stable, or nearly so, in or near its gap, at the core or in the crystal. The core's are given only within the window in which the clean core stays neutral, as judged by the clean array's bands and by opening or forming a bond to trap two carriers, with like trials of one. Here it's narrowed by a deeper trap, which separate runs found by relaxing a guest's charged form without the guest.", "r²SCAN": {"crystal's_gap": 1.85, "in_the_perfect_crystal": {"+1/−1": 0.86, "−1/−3": 1.53}, "window": [0.22, 1.11], "at_the_core": {"+1/−1": 0.3}, "binding_eV_with_the_Fermi_level_at_the_window's_ends": [1.19, 2.3]}, "HSE06": {"crystal's_gap": 2.23, "in_the_perfect_crystal": {"+3/+1": 0.17, "+1/−1": 1.14, "−1/−3": 1.91}, "window": [0.28, 1.47], "at_the_core": {"+1/−1": 0.55}, "binding_eV_with_the_Fermi_level_at_the_window's_ends": [1.17, 2.34]}}, "by_place": {"about": "r²SCAN's binding at each unlike place that it relaxed, with the charge +1 there and in the perfect crystal. It leaves out 2 where the defect didn't hold that charge or the other dislocation changed, which may be lower. A vacancy that hopped has no volume here.", "columns": ["x from the core's middle (Å)", "y", "the clean site's volume (% over the crystal's)", "nearest atoms", "binding (eV)"], "rows": [[-0.2, 1.1, null, "1 Ga + 1 P at 1.65–1.81 Å from the defect's middle", 1.19], [-0.5, 3.2, -5.8, "4 Ga at 1.87–2.55 Å from the defect's middle", 1.12], [3.0, -0.1, 1.3, "2 Ga at 1.72–2.30 Å from the defect's middle", 1.09], [-2.1, -0.2, 1.7, "2 Ga at 1.89–2.15 Å from the defect's middle", 1.06], [-0.3, 1.0, null, "1 Ga + 1 P at 1.59–2.16 Å from the defect's middle", 0.97], [-0.1, -3.1, 15.8, "2 Ga at 1.98–2.60 Å from the defect's middle", 0.5], [8.8, -9.7, 0.2, "2 Ga at 2.02–2.05 Å from the defect's middle", 0.02, "between the dislocations"]]}, "structures_in_r²SCAN": {"about": "Of the main states. Atoms are given in Å from the middle of the defect, with z along the line, and at the core y normal to {111}. The crystal's nearest neighbours are 2.36 Å apart.", "clean_core": {"period_ang": 3.86, "in_7.71_ang_of_line": {"rings_of_3_4_5_or_7_atoms": {"5": 2, "7": 6}, "atoms_without_their_four_usual_neighbours": {"Ga bonded to 1 Ga and 2 P": 2, "Ga bonded to 1 Ga and 3 P": 2}}, "shortest_and_longest_bonds_ang": {"Ga–P": [2.28, 2.56], "Ga–Ga": [2.41, 2.41]}, "least_and_greatest_bond_angle_deg": [93, 143]}, "at_the_core": {"ang_from_the_core's_middle": 3.2, "side": "the extra half-plane's (compressed)", "clean_site's_Voronoi_volume_percent_over_the_crystal's": -5.8, "clean_site's_neighbours": {"Ga": 4}, "electron's_potential_energy_at_the_clean_site_over_the_far_atoms'_eV": 0.09, "nearest_atoms": "4 Ga at 1.74–2.30 Å from the defect's middle", "ang_off_its_site": 0.01, "host_atoms_that_moved_over_0.3_bonds": 1, "moment_added_to_the_cell_muB": 0.0, "charge_correction_eV": 0.06, "atoms": ["Ga 0.10 -1.43 0.99", "Ga -0.60 0.70 -1.62", "Ga 1.76 0.72 -0.40", "Ga -1.06 0.51 1.98", "P -2.86 -0.13 -1.51", "P 2.95 0.07 1.57", "P -1.48 -3.17 0.62", "Ga 2.40 -2.20 1.45", "P -1.11 2.89 1.96", "P -1.08 3.01 -1.85", "P 2.10 3.04 -0.14", "Ga 0.33 -2.12 -3.05", "P 3.15 -0.05 -2.17", "P 0.03 0.02 -3.84", "Ga -2.72 -2.48 -1.32", "P -3.22 -0.20 2.30", "P -0.05 0.03 4.01", "Ga 2.62 -2.32 -2.35"]}, "in_the_perfect_crystal": {"nearest_atoms": "4 Ga at 2.08–2.62 Å from the defect's middle", "ang_off_its_site": 0.0, "host_atoms_that_moved_over_0.3_bonds": 0, "moment_added_to_the_cell_muB": 0.0, "charge_correction_eV": 0.07, "atoms": ["Ga -1.00 0.59 1.73", "Ga -0.05 -2.09 0.10", "Ga 2.45 0.86 0.02", "Ga -1.25 0.86 -2.14", "P -1.08 3.02 1.87", "P 1.06 -3.04 -1.84", "P -3.30 -0.02 1.90", "P -2.21 -3.10 0.01", "P 0.00 -0.02 3.81", "P 1.09 -3.10 1.93", "P 3.33 -0.01 -1.94", "P 2.21 3.16 0.00", "P -1.10 3.16 -1.92", "P 0.02 -0.01 -3.87", "P 3.35 -0.02 1.96", "P -3.37 -0.02 -1.92"]}}, "run_times": ["r²SCAN relaxation of the host alone in the dipole's cell, with a search for lower electronic states, in our DFT code (576 atoms): 45 s on one H100.", "a search of a defect's sites and shapes, with the learned potential PET-MAD, 2 runs (576 atoms): 329 to 414 s each on 16 vCPUs (AMD EPYC, AMD EPYC 9755).", "r²SCAN relaxation of the defect in the dipole's cell, with a search for lower electronic states, in our DFT code, 36 runs (575 atoms): 46 to 383 s each on one H100.", "relaxations with a learned potential, and not DFT, 21 runs (575 atoms): 4 to 12 s each on one shared H100.", "HSE06 single point of the defect in the dipole's cell, with a search for lower electronic states, in our DFT code, 5 runs (575 atoms): 85 to 103 s each on one H100.", "HSE06 single point of the host alone in the dipole's cell, with a search for lower electronic states, in our DFT code (576 atoms): 85 s on one H100.", "r²SCAN relaxation of carriers that the clean core traps, in the dipole's cell, with a search for lower electronic states, in our DFT code, 6 runs (576 atoms): 64 to 160 s each on one H100.", "HSE06 single point of carriers that the clean core traps, in the dipole's cell, with a search for lower electronic states, in our DFT code, 2 runs (576 atoms): 90 to 91 s each on one H100.", "r²SCAN relaxation of the host after the guest has left, in the dipole's cell, with a search for lower electronic states, in our DFT code (576 atoms): 53 s on one H100.", "dielectric-dependent r²SCAN hybrid single point of the defect in the dipole's cell, with a search for lower electronic states, in our DFT code (575 atoms): 119 s on one H100.", "dielectric-dependent r²SCAN hybrid single point of the host alone in the dipole's cell, with a search for lower electronic states, in our DFT code (576 atoms): 116 s on one H100.", "r²SCAN relaxation of the host alone in the perfect supercell, with a search for lower electronic states, in our DFT code (576 atoms): 35 s on one H200.", "r²SCAN relaxation of the defect in the perfect supercell, with a search for lower electronic states, in our DFT code, 26 runs (575 atoms): 41 to 197 s each on one H100.", "HSE06 single point of the defect in the perfect supercell, with a search for lower electronic states, in our DFT code, 5 runs (575 atoms): 85 to 93 s each on one H100.", "HSE06 single point of the host alone in the perfect supercell, with a search for lower electronic states, in our DFT code (576 atoms): 79 s on one H200.", "dielectric-dependent r²SCAN hybrid single point of the defect in the perfect supercell, with a search for lower electronic states, in our DFT code (575 atoms): 118 s on one H100.", "dielectric-dependent r²SCAN hybrid single point of the host alone in the perfect supercell, with a search for lower electronic states, in our DFT code (576 atoms): 112 s on one H200."]}